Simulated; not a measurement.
{"formula": "Hf3Mn2Fe", "space_group": "P4/mmm", "property": "relaxed structure and formation energy", "method": {"name": "r²SCAN", "program": "our DFT code", "known_error": "On magnetic metals in our tests, it missed measured formation enthalpies by 0.08 eV per atom and volumes by 2% on average. Its competing phases and elements may have used any of our builds. Put on one zero, their energies agreed within 0.13 meV per atom in nine of ten, but about one magnetic run in fifty ended in another state."}, "notes": ["A learned potential took the relaxation's first steps, and DFT finished it. No distortion of lower symmetry was looked for, except any that an order of spins or orbitals brings, so the crystal may be unstable against one.", "The values with spin–orbit coupling rest on a further run, with no atom moved and the spins started along c. All the others leave it out. In our tests on six compounds, our DFT code and VASP differed by 0.01 eV per atom on average in the coupling's effect on the formation energy.", "The hull is built from a list of measured and predicted phases of these elements, in the same method. Most of those were relaxed by a learned potential and then loosely by DFT, which in a few left the potential's cell as it was.", "In our tests the cohesive energies of 22 transition metals missed by 0.4 eV per atom on average, and a compound carries its elements' errors in proportion.", "The states at the Fermi level are averaged over about 0.1 eV.", "A label such as Hf1 counts that element's sites, in the structure's order.", "Our list of phases has no other structure of this formula, so none was compared.", "r²SCAN puts the magnetic metals Cr, Fe and Co too low in energy beside many of their compounds, so one that has been made can seem unstable, most of all where that element is among its competing phases. In our tests, the formation energies of CoSb, Co₂P, Zr₂Co, HfCo₂, FeGe, FeSi and Cr₃Si lay about 0.1 to 0.2 eV per atom above measured ones, but those of Pt's alloys with Cr or Fe (CrPt₃, FePt, FePt₃ and Fe₃Pt) lay about as far below.", "r²SCAN can give a metal moments that are too large, or that the real one lacks, and can choose the wrong order."], "caution": "Some of these results are doubtful; see the notes after them.", "structure": {"cell": {"a": 3.183, "c": 9.841}, "sites": [["Hf", "1a", 0, 0, 0], ["Hf", "2g", 0, 0, 0.3441], ["Mn", "2h", 0.5, 0.5, 0.1716], ["Fe", "1d", 0.5, 0.5, 0.5]], "relaxed_in": "r²SCAN", "before_relaxation": {"source": "a guess, made by putting other elements into a known structure and scaling its cell", "space_group": "P4/mmm", "cell": {"a": 3.17, "c": 9.266}, "sites": [["Hf", "1a", 0, 0, 0], ["Hf", "2g", 0, 0, 0.3334], ["Mn", "2h", 0.5, 0.5, 0.1748], ["Fe", "1d", 0.5, 0.5, 0.5]]}}, "values": {"formation_energy_eV_per_atom": -0.047, "energy_above_hull_meV_per_atom": 113, "cohesive_energy_eV_per_atom": 5.08, "band_gap_eV": 0.0, "states_at_fermi_level_per_eV_per_atom": 0.76, "unenhanced_sommerfeld_coefficient_mJ_per_K2_per_mol_of_atoms": 1.78, "density_g_per_cm3": 11.68, "volume_Å3_per_atom": 16.61, "magnetic_order": "antiferromagnetic", "kind_of_order_is_decided_in_this_method": false, "net_moment_μB_per_formula_unit": 0.0, "formation_energy_with_spin_orbit_eV_per_atom": -0.058, "band_gap_with_spin_orbit_eV": 0.0, "states_at_fermi_level_with_spin_orbit_per_eV_per_atom": 0.76, "dimensions_of_bonding": 3, "is_polar": false, "nearest_neighbours_Å": {"Hf–Fe": 2.72, "Hf–Mn": 2.81}, "neighbours": {"Hf1": "8 Mn at 2.81 Å and 6 Hf (4 at 3.18 and 2 at 3.39 Å)", "Hf2": "4 Fe at 2.72 Å, 4 Mn at 2.82 Å and 6 Hf (1 at 3.07, 4 at 3.18 and 1 at 3.39 Å)", "Mn": "8 Hf (4 at 2.81 and 4 at 2.82 Å), 4 Mn at 3.18 Å and 1 Fe at 3.23 Å", "Fe": "8 Hf at 2.72 Å, 4 Fe at 3.18 Å and 2 Mn at 3.23 Å"}, "lowest_mixture_of_other_formulas": [{"formula": "HfMn2", "space_group": "P6_3/mmc", "share_of_atoms": 0.5, "formation_energy_eV_per_atom": -0.192, "structure_is_from": "the Materials Project"}, {"formula": "HfFe2", "space_group": "Fd-3m", "share_of_atoms": 0.25, "formation_energy_eV_per_atom": -0.256, "structure_is_from": "the Materials Project"}, {"formula": "Hf", "share_of_atoms": 0.25}], "energy_above_that_mixture_meV_per_atom": 113}, "notes_on_the_results": {"notes": ["The formation energy is relative to hcp Hf, antiferromagnetic δ-Mn (lower in r²SCAN than its usual form) and ferromagnetic bcc Fe.", "The magnetic order is undecided, since the lowest states are too close to rank with confidence.", "Against the structure on which the magnetic orders were first compared, the lowest one's relaxation strains the crystal by up to 3.6% and shifts atoms by up to 0.07 Å."]}, "run_times": {"relaxation_and_ground_state": ["The learned potential PET-OMat, first guess at the structure, which DFT may not use (6 atoms): 9 s on 4 vCPUs (AMD EPYC).", "Our DFT code, r²SCAN single point, 19 runs: from 8 s (6 atoms, 432 k-points, light settings) to 74 s (12 atoms, 288 k-points, spin-polarised, light settings) on 4 vCPUs (AMD EPYC), summing to 9.9 min.", "Our DFT code, r²SCAN single point, 5 runs (12 atoms, spin-polarised): from 11 s (288 k-points, light settings) to 34 s (484 k-points) on 16 vCPUs (AMD EPYC), summing to 1.7 min.", "Our DFT code, r²SCAN relaxation, 6 runs (spin-polarised): from 18 s (6 atoms, 392 k-points, 7 steps) to 94 s (12 atoms, 192 k-points, 10 steps) on 16 vCPUs (AMD EPYC), summing to 4.3 min.", "Our DFT code, r²SCAN relaxation (6 atoms, 384 k-points, 7 steps): 20 s on 4 vCPUs (AMD EPYC).", "Our DFT code, r²SCAN single point, 5 runs (spin-polarised, light settings): from 33 s (6 atoms, 384 k-points) to 8.6 min (12 atoms, 243 k-points) on 4 vCPUs (AMD EPYC), summing to 12 min.", "Our DFT code, r²SCAN relaxation (12 atoms, 243 k-points, spin-polarised, 7 steps): 2.1 min on 16 vCPUs (AMD EPYC).", "Our DFT code, r²SCAN single point with band energies (12 atoms, 484 k-points, bands at 126 k-points, spin-polarised): 27 s on 16 vCPUs (AMD EPYC).", "Our DFT code, r²SCAN single point with density of states (12 atoms, 98 k-points, 784-point k-mesh for the density of states, spin-polarised): 20 s on 16 vCPUs (AMD EPYC).", "Our DFT code, r²SCAN+SOC single point with density of states (12 atoms, 98 k-points, 784-point k-mesh for the density of states): 82 s on 16 vCPUs (AMD EPYC).", "Together these used 4.2 vCPU-hours."]}}